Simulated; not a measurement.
{"formula": "SrNi5As3", "space_group": "Cmcm", "property": "Bader charges", "method": {"name": "r²SCAN, with Bader's analysis of the density", "program": "our DFT code", "known_error": "In our tests on over 100 crystals, our DFT code's and VASP's mean charges of an element differed by 0.01 e in the median, and by about 0.3 e at most, in perchlorates, where our DFT code's match a calculation with all the electrons."}, "notes": ["Sites are numbered by element in the order of the structure's list, and are given only where an element's atoms differ by 0.05 e or more.", "A Bader charge is not an oxidation state: in a salt it's usually smaller, and in an alloy it also counts how the atoms share the space.", "Our own script averages the atoms' charges, and gives any maximum of the density on a bond between two like atoms of a non-metal or metalloid to those atoms.", "Electrons between the atoms, as in an electride, count as an atom's unless the density has a maximum there."], "structure": {"cell": {"a": 3.731, "b": 12.141, "c": 11.845}, "sites": [["Sr", "4c", 0, 0.1649, 0.25], ["Ni", "4a", 0, 0, 0], ["Ni", "8f", 0, 0.1927, 0.5669], ["Ni", "8f", 0, 0.4526, 0.1445], ["As", "4c", 0, 0.8874, 0.25], ["As", "8f", 0, 0.3786, 0.5401]], "relaxed_in": "r²SCAN", "starting_structure": "a calculated one from the Materials Project"}, "values": {"mean_charges_e": {"Sr": 1.4, "Ni": 0.03, "As": -0.51}, "charges_of_unlike_sites_e": {"Ni1": 0.07, "Ni2": 0.03, "Ni3": 0.0}, "mean_basin_volumes_Å3": {"Sr": 17.8, "Ni": 12.3, "As": 18.3}}, "ground_state": {"method": "r²SCAN", "program": "our DFT code", "energy_above_hull_meV_per_atom": 0, "magnetic_order": "none"}, "run_times": {"this_property": ["Our DFT code, r²SCAN single point with Bader charges (18 atoms, 324 k-points): 45 s on 16 vCPUs (AMD EPYC)."]}}